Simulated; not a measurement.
{"formula": "SrHf(BO3)2", "space_group": "R-3", "property": "lattice thermal conductivity", "of": {"temperature_K": 600}, "method": {"name": "the phonons' Boltzmann equation with three-phonon, four-phonon and isotope scattering, and wave-like tunnelling between branches, on forces from r²SCAN", "program": "The DFT code, phono3py 4.13 and FourPhonon 1.3, with our own scripts for the force constants", "known_error": "In our test of r²SCAN near 300 K on 7 crystals with such strongly damped phonons, it was typically a factor of 1.4 from the measured value, and mostly too low."}, "notes": ["The crystal is taken as perfectly ordered, and any mixing of its elements on one kind of site, as in a solid solution, would usually lower the conductivity, and greatly if their masses differ widely.", "The conductivity is a mean over directions, for the perfect lattice as it is at 0 K, whether or not that survives to this temperature.", "The force constants were fitted to the forces in 142 randomly displaced supercells, with Born charges found by perturbation theory with r²SCAN.", "The strongest bonds set the cubic forces' share, which says little of a loosely held atom.", "The carriers' medians are weighted by the heat that each mode carries, and that of the free path needn't be the product of the other two. These medians follow whichever modes still carry the heat, so more scattering can raise them.", "Branches are counted from the lowest at each wavevector.", "The phonons' mesh has 1,089 wavevectors, and a listed mode's share of the heat is that of all its equivalent wavevectors together. The modes nearest Γ also stand for the longer waves that the mesh misses, so their shares, and those of the lowest frequencies, depend on the mesh. The four-phonon rates are sampled at random, so the lifetime and share of a mode that is scattered mostly that way can be far off.", "Tunnelling between branches is in the conductivity, and is left out of the shares of the heat and of the medians.", "Wavevectors q are in the reciprocal axes of the conventional cell.", "The values leave out spin–orbit coupling.", "The remaining notes are on the crystal's structure and ground state.", "The gap in r²SCAN is typically 20 to 30% too narrow, by our tests."], "caution": "Some of these results are doubtful; see the notes after them.", "values": {"conductivity_W_per_m_K": 2.6, "conductivity_by_axis_W_per_m_K": {"a": 3.0, "b": 3.0, "c": 1.8}, "isotopically_pure_conductivity_W_per_m_K": 2.6, "conductivity_in_100_nm_grains_W_per_m_K": 2.2, "conductivity_by_axis_within_one_100_nm_grain_W_per_m_K": {"a": 2.6, "b": 2.6, "c": 1.5}, "frequency_below_which_heat_is_carried_in_100_nm_grains_cm-1": {"50%": 70, "90%": 242}, "percent_of_heat_by_the_lowest_three_branches_in_100_nm_grains": 71, "lattice_thermal_diffusivity_mm2_per_s": 0.9, "isochoric_heat_capacity_MJ_per_m3_K": 2.91, "heat_carriers": {"median_free_path_nm": 10, "median_speed_km_per_s": 2.7, "median_lifetime_ps": 3.1, "percent_of_heat_capacity_that_carries_half_the_heat": 1.0}, "frequency_below_which_heat_is_carried_cm-1": {"50%": 60, "90%": 217}, "percent_of_heat_by_frequency_cm-1": {"0 to 50": 39, "50 to 100": 37, "100 to 150": 10, "150 to 200": 3, "200 to 250": 3, "250 to 300": 1, "300 to 350": 1, "350 to 400": 2, "over 400": 3}, "percent_of_heat_by_branch": {"1": 24, "2": 28, "3": 24, "4": 4, "5": 4, "6": 3, "7 to 30": 13}, "modes_that_carry_the_most_heat": [{"branch": 3, "at": "q = (1/11, 0, 0)", "equivalent_wavevectors": 6, "frequency_cm-1": 48, "speed_km_per_s": 6.7, "lifetime_ps": 9.9, "percent_of_heat": 6.7}, {"branch": 2, "at": "q = (1/11, 0, 0)", "equivalent_wavevectors": 6, "frequency_cm-1": 28, "speed_km_per_s": 4.0, "lifetime_ps": 18, "percent_of_heat": 4.5}, {"branch": 3, "at": "q = (0, 0, 1/3)", "equivalent_wavevectors": 2, "frequency_cm-1": 30, "speed_km_per_s": 4.5, "lifetime_ps": 34, "percent_of_heat": 3.7}, {"branch": 3, "at": "q = (0, 1/11, 1/3)", "equivalent_wavevectors": 6, "frequency_cm-1": 52, "speed_km_per_s": 5.8, "lifetime_ps": 5.7, "percent_of_heat": 2.5}, {"branch": 1, "at": "q = (0, 1/11, 1/3)", "equivalent_wavevectors": 6, "frequency_cm-1": 29, "speed_km_per_s": 2.9, "lifetime_ps": 21, "percent_of_heat": 2.4}, {"branch": 2, "at": "q = (1/11, 0, 1/3)", "equivalent_wavevectors": 6, "frequency_cm-1": 28, "speed_km_per_s": 2.9, "lifetime_ps": 21, "percent_of_heat": 2.4}, {"branch": 1, "at": "q = (1/11, 0, 1/3)", "equivalent_wavevectors": 6, "frequency_cm-1": 26, "speed_km_per_s": 2.6, "lifetime_ps": 24, "percent_of_heat": 2.2}, {"branch": 2, "at": "q = (0, 1/11, 1/3)", "equivalent_wavevectors": 6, "frequency_cm-1": 35, "speed_km_per_s": 4.0, "lifetime_ps": 8.8, "percent_of_heat": 1.9}], "heat_capacity_weighted_anharmonic_linewidth_percent_of_frequency": 4.4, "cubic_forces_at_classical_thermal_displacements_percent_of_harmonic": 19, "four_phonon_percent_of_heat_carrying_phonons_scattering": 15, "tunnelling_percent_of_conductivity": 16}, "structure": {"cell": {"a": 5.033, "c": 16.597}, "sites": [["Sr", "3a", 0, 0, 0], ["Hf", "3b", 0, 0, 0.5], ["B", "6c", 0, 0, 0.2395], ["O", "18f", 0.0361, 0.4272, 0.9075]], "relaxed_in": "r²SCAN", "starting_structure": "a calculated one, made by putting other elements into a structure from the Materials Project or the Crystallography Open Database and relaxing it with the learned potential PET-OMat"}, "ground_state": {"method": "r²SCAN", "program": "dft", "energy_above_hull_meV_per_atom": 0, "magnetic_order": "none"}, "notes_on_the_results": {"notes": ["The conductivity would be 16% higher without four-phonon scattering, and unchanged in the relaxation-time approximation.", "Our own correction for the longest sound waves, which phono3py's mesh samples poorly, gives 11% of the conductivity.", "The grains' walls are taken to scatter every phonon. The conductivity in grains includes 0.41 W/(m K) of tunnelling, which was calculated again with the walls' scattering added to the modes' widths. The values by axis within one grain include tunnelling.", "Tunnelling isn't calculated again for the mean values without four-phonon scattering and with one isotope of each element, but is held at 0.41 W/(m K).", "By the fitted force constants, the lowest optical mode at Γ is 112 cm⁻¹, moving the atoms mostly perpendicular to c, with 68% of its kinetic energy on Sr, 17% on Hf and 15% on O; and the lowest mode of the waves that double the cell, at q = (0, 1/2, 1), is 34 cm⁻¹, moving the atoms mostly perpendicular to c, with 42% of its kinetic energy on Sr, 33% on Hf and 23% on O. Under 40 cm⁻¹ the fit can be off by tens of cm⁻¹, and can hide a weak instability. A mode can be low because its atoms are heavy, so these shares needn't show which atom is held most loosely.", "At 600 K its phonons are strongly damped. Heat then also shifts their frequencies, which is left out, and can change the value by a third or more.", "A separate calculation of its harmonic spectrum, by frozen waves, found no imaginary mode at its own wavevectors."]}, "run_times": {"this_property": ["Drawing of randomly displaced supercells: 2 s on 4 vCPUs (Intel Xeon).", "r²SCAN single point, 144 runs: from 9 s (30 atoms, 6 k-points) to 25 s (40 atoms, 12 k-points) on 4 vCPUs, summing to 39 min.", "r²SCAN single point, 2 runs (50 atoms, 12 k-points): 10 to 13 s each on 16 vCPUs (AMD EPYC).", "r²SCAN DFPT permittivity and Born charges with their ground state (10 atoms, 81 k-points, further k-points of its own for the field's response): 9 s on 16 vCPUs (AMD EPYC).", "phono3py and FourPhonon, phonon Boltzmann transport with three-phonon scattering and randomly sampled four-phonon processes, after a fit of force constants to given forces (10 atoms, 1,089 three-phonon q-points): 4.0 min on 16 vCPUs (Intel Xeon).", "Together these used 3.8 vCPU-hours."]}}